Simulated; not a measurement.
{"formula": "ScRu", "space_group": "Pm-3m", "property": "surface energy and work function", "of": {"face": "(1 1 0)", "termination": "ScRu, with ScRu at 2.26 Å beneath it as cut"}, "method": {"name": "r²SCAN on a slab", "program": "dft", "known_error": "In our r²SCAN tests, work functions were 0.2 eV too low on average and up to 0.7 (37 faces of 16 crystals), and five elements' mean surface energies within 21% of measurement; compounds' are untested."}, "notes": ["The surface stress is rough: in our test on one face of a metal, it went from 0.8 to 1.9 N/m with the mesh and the thickness.", "The cut breaks 27.7 Sc–Ru (2.77 Å), 13.9 Ru–Ru (3.19 Å) and 13.9 Sc–Sc (3.19 Å) bonds per nm², for the two new faces together.", "The slab is bare and stoichiometric. A learned potential (PET-OMat) chose its cut and starting positions, from which r²SCAN relaxed it. A reconstruction may have been missed, and no other thickness was tried."], "values": {"surface_energy_J_per_m2": 2.04, "work_function_eV": 4.14, "tensile_surface_stress_averaged_over_directions_N_per_m": 2.4, "outer_atoms_move_out_from_slab_middle_A": {"Sc": -0.04, "Ru": -0.05}}, "structure": {"cell": {"a": 3.193}, "sites": [["Sc", "1a", 0, 0, 0], ["Ru", "1b", 0.5, 0.5, 0.5]], "relaxed_in": "r²SCAN", "starting_structure": "a measured one from the Crystallography Open Database", "slab": {"atoms": 14, "thickness_A": 15.8, "surface_cell": {"a": 3.19, "b": 4.52, "gamma": 90.0}}}, "ground_state": {"method": "r²SCAN", "program": "dft", "energy_above_hull_meV_per_atom": 0, "magnetic_order": "none"}, "run_times": {"this_property": ["The learned potential PET-OMat, first guess at the structure, which DFT may not use (2 atoms): 9 s on 4 vCPUs (AMD EPYC).", "The learned potential PET-OMat, screening and relaxations of candidate slabs, 3 runs (at most 112 atoms): from 21 s (1 face) to 66 s (7 faces) on 16 vCPUs (AMD EPYC), summing to 1.9 min.", "r²SCAN relaxation in a fixed cell (14 atoms, 96 k-points, cell with vacuum, 6 steps): 57 s on 4 vCPUs (Intel Xeon 6975P-C).", "r²SCAN relaxation in a fixed cell, 3 runs (cell with vacuum): from 15 s (16 atoms, 64 k-points, 5 steps) to 52 s (32 atoms, 40 k-points, 10 steps) on 16 vCPUs (AMD EPYC), summing to 1.9 min.", "r²SCAN single point, 3 runs (cell with vacuum): from 14 s (14 atoms, 204 k-points) to 36 s (32 atoms, 84 k-points) on 16 vCPUs (AMD EPYC), summing to 84 s.", "r²SCAN single point, 5 runs: from 10 s (2 atoms, 5,184 k-points) to 45 s (16 atoms, 144 k-points, cell with vacuum) on 4 vCPUs, summing to 1.7 min.", "Together these used 94 vCPU-minutes.", "These runs were for 4 cuts of its faces together."]}}